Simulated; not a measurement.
{"formula": "YPd2Bi", "space_group": "Fm-3m", "property": "optical response and colour of a metal", "method": {"name": "r²SCAN", "program": "dft", "known_error": "In our tests on 21 metals, its reflectance near 633 nm missed the measured one by 4 percentage points in the median, but by 19 to 28 in copper, TiN and AuAl₂, and in an earlier test by 38 in VN."}, "notes": ["The spectrum is that of independent particles, without local fields or spin–orbit coupling. The free electrons' damping isn't calculated, but taken as 0.1 eV. The transitions between bands are smeared by 0.1 eV, and their lifetimes, which would smooth peaks and dips, are left out.", "A reflectance is a flat surface's at normal incidence, and the colour is that of its mirror reflection in daylight. They and ε are means over polarisations. The film is free-standing and has that mean ε, and the sunlight is AM1.5G. The sphere is far smaller than the wavelength, and a value for a range is a mean over photon energy. The dip is the lowest clear local minimum from 390 to 750 nm, and its place is only rough.", "The lowest plasmon is taken as the first energy at which ε₁ rises through zero with an ε₂ under 2, or under 5 if that zero is sharp. The strongest peak of energy loss can lie far higher. Over 8 eV ε₁ often grazes zero, so the plasmon can be many eV wide, and another zero could have counted. Its energy hasn't been tested against measurement."], "values": {"unscreened_plasma_energy_of_free_electrons_eV": 3.39, "lowest_plasmon_eV": 12.26, "interband_onset_eV": null, "reflectance_percent": {"450 nm": 35, "550 nm": 52, "633 nm": 68, "650 nm": 69}, "permittivity_at_633_nm": {"ε1": -12, "ε2": 17}, "dip_in_reflectance": {"wavelength_nm": 420, "reflectance_percent": 31}, "interband_ε2": {"0.5 eV": 32, "0.75 eV": 34, "1 eV": 28, "1.25 eV": 25, "1.5 eV": 35, "2 eV": 15, "3 eV": 7.4, "5 eV": 11}, "plasmonic_quality_−ε1/ε2_at_633_nm": 0.73, "colour_CIELAB": {"L*": 78, "a*": 7, "b*": 20, "C*": 21}, "sunlight_absorbed_by_an_opaque_piece_percent": 45, "daylight_through_a_10_nm_film_percent": 37, "absorption_of_a_small_sphere_in_water_um2_per_um3": {"400 to 700 nm": 21, "700 to 1350 nm": 4.0}, "mean_interband_ε2_from_800_to_2500_nm": 30}, "structure": {"cell": {"a": 6.893}, "sites": [["Y", "4a", 0, 0, 0], ["Pd", "8c", 0.25, 0.25, 0.25], ["Bi", "4b", 0.5, 0.5, 0.5]], "relaxed_in": "r²SCAN", "starting_structure": "a calculated one from the Materials Project"}, "ground_state": {"method": "r²SCAN", "program": "dft", "energy_above_hull_meV_per_atom": 107, "magnetic_order": "none"}, "notes_on_the_results": {"notes": ["The mean ε₁ first rises through zero at 0.60 eV, but with an ε₂ of 37 that is too damped to count as a plasmon. The lowest zero that is sharp, or has little loss, is the plasmon at 12.26 eV.", "Up to 8 eV, the mean ε₂ of the transitions between bands has local peaks of 39 at 1.6 eV, 13 at 3.8 eV and 13 at 5.4 eV. It is already over 1 at 0.3 eV, the lowest energy that is looked at, so no onset is given. A clear window, in which it stays under 1 just above the plasmon, is looked for only where the plasmon lies under 5 eV.", "Between 0.5 and 5 eV, a small sphere of it in water absorbs with its most prominent peak at 2.72 eV, where its cross-section for each volume is 28 μm² per μm³ and ε is 0.84 + 8.0i. By 5 eV that cross-section has risen further, to 38. The sphere's plasmon needs ε₁ near −3.5 and a small ε₂."]}, "run_times": {"this_property": ["r²SCAN single point with independent-particle optics (4 atoms, 9×9×9 k-mesh, 40 empty bands): 81 s on 4 vCPUs (AMD EPYC)."]}}